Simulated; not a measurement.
{"step": "HF* → F* + H*", "face": "CoSi(100)", "about": "Part of a network of reactions for the thermal atomic layer deposition of CoSi on itself. The slab was cut from the crystal at rev-vdW-DF2's lattice (a = 4.419 Å), and is 7.5 Å thick, with its lowest 50% of atoms held and Co and Si outermost. In rev-vdW-DF2 it had the lowest surface energy, by only 1 to 3%, of 29 endings of 6 low-index faces that aren't polar, each in its smallest cell, at chemical potentials midway between those of the film's equilibria with its two neighbouring solids. In rev-vdW-DF2's tests of this slab with Cl, CO and an adatom, a finer k-mesh than the energies' moved an energy of adsorption by up to 0.008 eV (0.5%), a wider cell (where the site was the same) by 0.005 eV (0.3%), and more held layers by 0.01 eV (0.7%), where the percentages are of those energies' mean size. The clean slab has no moment in rev-vdW-DF2, but r²SCAN+rVV10 has a magnetic state that is 20 meV an atom lower, which isn't used.", "method": "Plane-wave PAW DFT in our DFT code. rev-vdW-DF2 made the structures and vibrations, from starts that learned potentials proposed, and r²SCAN+rVV10, optB88-vdW and RPBE are single points on those structures. optB88-vdW is close kin to rev-vdW-DF2, so their agreement shows little, and RPBE has no dispersion, so it binds large fragments too weakly. A star marks what is adsorbed. Each fragment is alone in its cell on a clean face, where a film that grows is crowded and rough. Energies are electronic, with no zero-point energy unless they say so. The slab is Co48Si48, with its lowest 48 atoms held, in a cell of 1.17 nm² by 22.5 Å, with a dipole correction. Its k-mesh is 2×2 shifted for structures and 3×3 for energies, which are extrapolated from a Gaussian smearing of 0.2 eV. Each energy had a search for lower electronic states. rev-vdW-DF2's also tested for a magnet, and the other methods have spin only where it found one. Wavenumbers are with the slab held still, so by the reduced mass the stretch of a bond to one of its atoms is too low, by up to about half where that atom is much the lighter. Reactants and products are each at their lowest found, and apart, from runs that aren't among those timed here. Free molecules and solids were relaxed in rev-vdW-DF2 too, in cells and meshes of their own, and each method has one cutoff for them and the slab. Atoms count as bonded within 1.22 times the sum of their covalent radii plus 0.1 Å, and hollows of different stacking aren't told apart.", "search": "The learned potential PET-MAD began 18 scans and 40 guesses with the bonds half made, and refined the lowest, which it also tried at 24 other places. Another learned potential climbed from 32 copies of the lowest tops. DFT tried 3 of the lowest paths, and a lower one may exist. Moves between sites and conformers are taken to be faster than the step. One calculator jumped between all these structures, which is the likely cause of any warning on its trajectory's energy.", "known_errors": ["Against 15 barriers of small molecules on Ru, Rh, Ir and NiAl, derived from measurements (three are those of functionals that match molecular beams, one of them RPBE), the mean absolute error was 0.41 eV (46% of the mean size) in rev-vdW-DF2, 0.50 (55%) in r²SCAN+rVV10, 0.35 (39%) in optB88-vdW and 0.16 (18%) in RPBE. On average rev-vdW-DF2 put the 7 from the gas 0.56 eV (77%) too low, the 5 splittings on the surface 0.29 eV (31%) too low and the 3 recombinations 0.28 eV (22%) too high. In rev-vdW-DF2, 29 differences between them of over 0.2 eV (0.87 on average) were 58% off, and 86% had the right sign. So rev-vdW-DF2 missed our pass mark (0.2 eV and 25%, with differences under 50% off and 85% right in sign). RPBE met it. Trends between faces are barely tested. No measured case had a halogen, a precursor or a large ligand, or was on Mo or a silicide.", "A random 162 steps were searched again on PET-MAD alone, about three times as hard and from another seed. In rev-vdW-DF2 its top was over 0.1 eV lower (about 14% of a typical barrier) in 24, and that much higher in 11. Only 10 of the lower ones were converged saddles that lead to the products, and those were at most 0.5 eV lower.", "As a test of the program alone, VASP made r²SCAN+rVV10 single points on the same structures for 1099 steps of smaller fragments without spin. Its barriers differed from our DFT code's by a mean 0.004 eV (0.6% of their mean size), and by at most 0.03."], "outcome": "The top is a saddle that was converged on DFT's forces, with a negative curvature along its mode. DFT relaxations from its two sides gave the structures before and after it. Those could stop at 0.05 eV/Å, so either may be a shelf and no true minimum.", "top_above_the_reactants_eV": {"rev-vdW-DF2": 0.46, "r²SCAN+rVV10": 0.55, "optB88-vdW": 0.5, "RPBE": 0.57, "range": "0.11 eV, 21% of their mean size (0.09 eV without RPBE)"}, "top_above_the_free_molecule_eV": {"rev-vdW-DF2": 0.19, "r²SCAN+rVV10": 0.15, "optB88-vdW": 0.22, "RPBE": 0.54, "range": "0.39 eV, 142% of their mean size (0.07 eV without RPBE)", "signs": "agree"}, "reaction_energy_eV": {"rev-vdW-DF2": -1.08, "r²SCAN+rVV10": -1.16, "optB88-vdW": -1.14, "RPBE": -1.0, "range": "0.16 eV, 15% of their mean size (0.08 eV without RPBE)", "signs": "agree"}, "rates": {"about": "By transition-state theory, at kT/h over the highest in free energy of the top and the two sides, with no tunnelling, diffusion or count of equivalent paths. Where two fragments meet, a constant is per site, and is to be multiplied by both coverages. The adsorbate's atoms vibrate harmonically on a rigid slab, with imaginary modes and those under 50 cm⁻¹ raised to that, which understates the entropy of what is loosely bound.", "°C": [200, 300, 400], "forward": {"rev-vdW-DF2_zero_point_change_to_the_top_eV": -0.13, "rev-vdW-DF2_prefactor_over_the_top_at_300_°C_per_s": "4.9e+11", "log10_rate_constant_per_s": {"rev-vdW-DF2": [8.3, 8.8, 9.3], "r²SCAN+rVV10": [7.3, 8.0, 8.6], "optB88-vdW": [7.8, 8.5, 9.0], "RPBE": [7.0, 7.8, 8.4], "range": [1.3, 1.0, 0.9], "range_without_RPBE": [1.0, 0.8, 0.7]}}, "backward": {"rev-vdW-DF2_zero_point_change_to_the_top_eV": -0.08, "rev-vdW-DF2_prefactor_over_the_top_at_300_°C_per_s": "8.9e+12", "log10_rate_constant_per_s": {"rev-vdW-DF2": [-2.7, 0.1, 2.0], "r²SCAN+rVV10": [-4.5, -1.4, 0.8], "optB88-vdW": [-3.7, -0.8, 1.3], "RPBE": [-3.1, -0.2, 1.8], "range": [1.8, 1.5, 1.2], "range_without_RPBE": [1.8, 1.5, 1.2]}}, "from_the_gas": {"about": "Of an ideal gas that is trapped at every collision, and then either leaves or takes this step, on 15 sites a nm².", "collisions_per_site_and_s_at_10_Pa": [18000.0, 16000.0, 15000.0], "log10_chance_per_collision": {"rev-vdW-DF2": [-3.3, -3.1, -2.9], "r²SCAN+rVV10": [-3.0, -2.8, -2.7], "optB88-vdW": [-3.7, -3.4, -3.2], "RPBE": [-7.1, -6.2, -5.6], "range": [4.1, 3.4, 2.9], "range_without_RPBE": [0.7, 0.6, 0.5]}}}, "in_rev-vdW-DF2": {"apart": {"HF*": "no bond to the slab", "F*": "F to 1 Si", "H*": "H to 1 Co and 1 Si"}, "along_the_path": {"before": {"eV_against_the_top_on_the_structures_mesh": -0.43, "parting_F1–H2_Å": 0.95, "bonded": "no bond to the slab"}, "top": {"eV_against_the_top_on_the_structures_mesh": 0.0, "parting_F1–H2_Å": 1.18, "bonded": "F to 1 Si; H to 1 Co"}, "after": {"eV_against_the_top_on_the_structures_mesh": -1.34, "parting_F1–H2_Å": 2.7, "bonded": "F to 1 Si; H to 2 Co"}}, "at_the_top": {"bonds_to_the_slab_Å": {"F1–Si(s)": [1.97], "H2–Co(s)": [1.84]}, "own_bonds_Å": {"F1–H2": 1.18}, "bader_charge_e": -0.37, "bader_charges_e": {"F1": -0.75, "H2": 0.38}, "work_function_eV": {"clean": 4.79, "with_it": 4.89}, "d_band_centre_of_the_bonded_atoms_when_clean_eV": -1.34, "largest_move_of_a_slab_atom_Å": 0.06, "wavenumbers_cm-1": "921i 116 205 393 535 1093", "structure_Å": "F1 0.00 0.00 1.73; H2 -0.65 -0.59 0.95; Si(s) 0.85 0.58 0.05; Co(s) -0.79 -1.00 -0.83"}}, "notes": ["No barrier was sought between the gas and its adsorbed state."], "run_times": ["a search for a fragment's poses with the learned potential PET-MAD (98 atoms): 207 s on 16 vCPUs (AMD EPYC).", "a search for a step's saddles with the learned potential PET-MAD (98 atoms): 2,910 s on 16 vCPUs (Intel Xeon).", "rev-vdW-DF2 search for a saddle and its ends in our DFT code, with the learned potential PET-MAD choosing the steps (98 atoms): 601 s on 16 vCPUs (AMD EPYC).", "rev-vdW-DF2 relaxation of a slab in our DFT code (96 atoms): 26 s on 16 vCPUs (AMD EPYC).", "rev-vdW-DF2 single point on a slab in our DFT code, with a search for lower electronic states, 3 runs (96 to 98 atoms): 20 to 1,439 s each on 16 vCPUs (AMD EPYC, Intel Xeon).", "r²SCAN+rVV10 single point on a slab in our DFT code, with a search for lower electronic states, 2 runs (96 to 98 atoms): 140 to 202 s each on 16 vCPUs (AMD EPYC).", "optB88-vdW single point on a slab in our DFT code, with a search for lower electronic states, 2 runs (96 to 98 atoms): 38 to 113 s each on 16 vCPUs (AMD EPYC, Intel Xeon).", "RPBE single point on a slab in our DFT code, with a search for lower electronic states, 2 runs (96 to 98 atoms): 33 to 56 s each on 16 vCPUs (AMD EPYC, Intel Xeon).", "searches for saddles and their ends with a learned potential, and not DFT (98 atoms): 18 s on one shared H100.", "rev-vdW-DF2 force constants of an adsorbate by finite differences in our DFT code (98 atoms): 235 s on 16 vCPUs (AMD EPYC)."]}